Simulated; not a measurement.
{"material": "amorphous Hf₀.₆Ga₀.₄O₁.₈ on Si", "family": "amorphous insulators on silicon, germanium and other cubic channels", "design": {"channel": "Si", "host": "Hf", "guest": "Ga", "share": 0.4, "nitrogen": 0}, "what": "one cell of amorphous Hf₀.₆Ga₀.₄O₁.₈", "formula": "Ga16Hf24O72", "method": "Quenched from the melt with the learned potential PET-MAD, which also gave the vibrations, and relaxed with its cell in r²SCAN (our DFT code). The gap with vibrations is from one snapshot, so its difference from the gap at rest is noisy. A gap is at Γ. It passes over one filled level for every 20 anions, and up to as many empty ones that are spread over fewer than ten atoms. The optical permittivity is from r²SCAN in VASP.", "check_against_measurements": {"summary": "This method failed its check, against internal photoemission from one group on 12 channels and photoemission from seven groups on silicon. Between channels, a change in the insulator's conduction edge over the channel's valence edge was 0.68 eV off (root mean square), where 0.5 was allowed and predicting no change gives 0.70. A change of insulator was 0.69 eV off for electrons, against 0.64, and 0.87 for holes, against 0.92. Without silica, both were about twice as far off as predicting no change. Against internal photoemission, the conduction edges of insulators other than silica lay 0.5 eV too low on silicon, on average, and 0.5 eV too high on germanium. Barriers for holes were 0.7 eV too high on average, and Al₂O₃'s and HfO₂'s on silicon 0.9 to 2.3 eV too high. Nine of the alloy channels weren't compared, SiGe among them. The channel's gap, which the barrier for electrons subtracts, is unchecked, as are the density, the permittivity and the bonds.", "properties": {}}, "caveats": ["By our own rule, a cell is partly crystallised if its cations' strongest Bragg peak is over half a perfect crystal's. Glassy ones have 0.15 to 0.4 of it, and some lie between.", "The hybrid's gaps of these glasses can miss those of real films by about 2 eV either way. Silica's is 9.9 eV against a measured 8.9 (Afanas'ev and Stesmans, 2000)."], "quench_ps": 14.4, "partly_crystallised": false, "density_g_cm3": 7.486, "optical_permittivity_zz": 3.816, "gap_ev": {"r2scan": 4.196, "hse06": 5.307, "dielectric_dependent_pbe0": 6.17, "dielectric_dependent_pbe0_with_vibrations": 5.925}, "cations": {"Ga": {"anions_around": 4.375, "median_bond_angstrom": 1.877}, "Hf": {"anions_around": 6.333, "median_bond_angstrom": 2.117}}, "largest_force_left_ev_angstrom": 0.029, "structure_from_learned_potential": {"lattice_angstrom": [[11.329, 0.0, 0.0], [0.0, 11.329, 0.0], [0.0, 0.0, 11.329]], "sites_fractional": [["O", 0.9681, 0.0507, 0.8118], ["O", 0.6606, 0.0496, 0.1913], ["O", 0.7542, 0.9442, 0.7852], ["Hf", 0.7473, 0.9018, 0.1853], ["Ga", 0.3665, 0.7071, 0.8085], ["O", 0.1519, 0.3879, 0.4319], ["O", 0.3911, 0.4561, 0.1711], ["Hf", 0.362, 0.9649, 0.9163], ["Ga", 0.4447, 0.4641, 0.795], ["O", 0.0446, 0.3385, 0.2437], ["Ga", 0.6557, 0.0467, 0.8557], ["O", 0.9158, 0.6252, 0.0627], ["O", 0.7873, 0.5108, 0.5904], ["Ga", 0.1609, 0.0643, 0.749], ["Ga", 0.104, 0.7195, 0.8765], ["Ga", 0.1728, 0.6239, 0.6131], ["Hf", 0.0176, 0.9904, 0.9825], ["O", 0.174, 0.6946, 0.0179], ["Hf", 0.4218, 0.672, 0.5268], ["O", 0.038, 0.8589, 0.1231], ["O", 0.7299, 0.1836, 0.9085], ["O", 0.2373, 0.2023, 0.2906], ["Hf", 0.3884, 0.8932, 0.258], ["Hf", 0.0639, 0.9637, 0.2675], ["O", 0.7336, 0.2379, 0.6503], ["O", 0.6749, 0.3329, 0.417], ["O", 0.5012, 0.1546, 0.5241], ["Ga", 0.8929, 0.0183, 0.445], ["O", 0.6285, 0.5192, 0.2358], ["O", 0.5655, 0.298, 0.204], ["O", 0.8866, 0.3547, 0.7685], ["O", 0.4173, 0.0727, 0.2698], ["O", 0.9327, 0.2938, 0.5271], ["O", 0.6439, 0.7025, 0.8568], ["O", 0.2249, 0.9132, 0.3127], ["Hf", 0.3527, 0.1598, 0.4234], ["Hf", 0.4486, 0.0033, 0.6424], ["O", 0.9962, 0.6045, 0.8498], ["O", 0.7464, 0.7896, 0.043], ["O", 0.3018, 0.5281, 0.5677], ["O", 0.3892, 0.78, 0.955], ["Ga", 0.9598, 0.752, 0.4576], ["O", 0.1092, 0.2201, 0.718], ["O", 0.5128, 0.3497, 0.9135], ["O", 0.5998, 0.4509, 0.731], ["O", 0.8508, 0.0024, 0.0539], ["Hf", 0.7154, 0.3626, 0.8413], ["Hf", 0.934, 0.5325, 0.7041], ["O", 0.0153, 0.6593, 0.5801], ["O", 0.8941, 0.0521, 0.6036], ["Hf", 0.5706, 0.7836, 0.9924], ["O", 0.5269, 0.6197, 0.071], ["O", 0.1162, 0.0784, 0.13], ["O", 0.6064, 0.7098, 0.5619], ["O", 0.3282, 0.9558, 0.0933], ["Ga", 0.4229, 0.2201, 0.8333], ["Ga", 0.063, 0.2483, 0.1127], ["O", 0.4633, 0.6238, 0.704], ["Ga", 0.1921, 0.8981, 0.5233], ["O", 0.3275, 0.0856, 0.7584], ["O", 0.5569, 0.8415, 0.166], ["Hf", 0.8376, 0.687, 0.917], ["O", 0.9825, 0.6899, 0.3154], ["O", 0.1807, 0.9828, 0.8998], ["O", 0.8382, 0.8482, 0.5232], ["O", 0.3718, 0.7157, 0.2098], ["O", 0.7488, 0.1053, 0.4233], ["O", 0.7169, 0.4077, 0.0084], ["O", 0.0134, 0.1135, 0.3704], ["O", 0.7856, 0.5338, 0.8297], ["Hf", 0.2215, 0.3604, 0.6043], ["Hf", 0.6973, 0.1934, 0.2744], ["Hf", 0.9378, 0.1991, 0.7005], ["Hf", 0.2327, 0.3882, 0.262], ["O", 0.5435, 0.1195, 0.7597], ["O", 0.3806, 0.3406, 0.3892], ["Ga", 0.6586, 0.1236, 0.559], ["Hf", 0.5339, 0.4108, 0.345], ["O", 0.8813, 0.9411, 0.2955], ["Ga", 0.8277, 0.1647, 0.0361], ["O", 0.3621, 0.5557, 0.9026], ["Ga", 0.0371, 0.2727, 0.3971], ["O", 0.834, 0.7176, 0.7232], ["O", 0.0476, 0.8935, 0.4439], ["O", 0.3821, 0.142, 0.9734], ["Ga", 0.6761, 0.8325, 0.4831], ["Hf", 0.563, 0.435, 0.0792], ["O", 0.1122, 0.9363, 0.6621], ["Hf", 0.6674, 0.6184, 0.702], ["O", 0.0992, 0.4698, 0.6723], ["O", 0.2109, 0.7027, 0.758], ["O", 0.4693, 0.8017, 0.3968], ["O", 0.22, 0.2959, 0.0929], ["O", 0.6142, 0.9599, 0.5718], ["O", 0.9823, 0.1924, 0.9871], ["O", 0.3297, 0.9895, 0.5125], ["Hf", 0.0466, 0.6735, 0.1569], ["O", 0.4066, 0.8671, 0.746], ["O", 0.9746, 0.83, 0.8825], ["O", 0.2575, 0.7477, 0.5277], ["Hf", 0.552, 0.6818, 0.2621], ["Hf", 0.324, 0.6084, 0.0782], ["Ga", 0.7797, 0.3564, 0.5402], ["O", 0.2322, 0.1993, 0.5377], ["O", 0.5505, 0.9556, 0.9407], ["O", 0.3575, 0.3388, 0.7336], ["Hf", 0.9002, 0.9014, 0.7119], ["O", 0.1806, 0.5481, 0.1863], ["O", 0.4828, 0.5721, 0.3984], ["O", 0.829, 0.2354, 0.1793], ["O", 0.6959, 0.7821, 0.3267], ["Hf", 0.2994, 0.1309, 0.136]]}, "structure_after_r2scan": {"lattice_angstrom": [[11.45, -0.071, 0.035], [-0.071, 11.209, 0.143], [0.035, 0.143, 11.325]], "sites_fractional": [["O", 0.9635, 0.0517, 0.8124], ["O", 0.6644, 0.0511, 0.1879], ["O", 0.7527, 0.9452, 0.7856], ["Hf", 0.7476, 0.9013, 0.1843], ["Ga", 0.3642, 0.7065, 0.8092], ["O", 0.1542, 0.3799, 0.433], ["O", 0.3863, 0.4546, 0.1639], ["Hf", 0.358, 0.9635, 0.9175], ["Ga", 0.4449, 0.466, 0.7958], ["O", 0.0476, 0.3397, 0.2402], ["Ga", 0.6542, 0.0489, 0.8519], ["O", 0.915, 0.6251, 0.0667], ["O", 0.7896, 0.5147, 0.5923], ["Ga", 0.1677, 0.0684, 0.7402], ["Ga", 0.1014, 0.7183, 0.8761], ["Ga", 0.1722, 0.6224, 0.6151], ["Hf", 0.0187, 0.9916, 0.9809], ["O", 0.1714, 0.6941, 0.0172], ["Hf", 0.4207, 0.6708, 0.5284], ["O", 0.04, 0.8578, 0.1242], ["O", 0.7304, 0.1831, 0.9101], ["O", 0.237, 0.198, 0.2913], ["Hf", 0.3852, 0.8915, 0.2585], ["Hf", 0.0628, 0.9621, 0.2678], ["O", 0.7378, 0.2345, 0.6473], ["O", 0.6822, 0.3327, 0.4183], ["O", 0.5073, 0.1577, 0.513], ["Ga", 0.8929, 0.0164, 0.4435], ["O", 0.6233, 0.5189, 0.2376], ["O", 0.5642, 0.2986, 0.2099], ["O", 0.8831, 0.3526, 0.7693], ["O", 0.4168, 0.0716, 0.2654], ["O", 0.9335, 0.2983, 0.5247], ["O", 0.6441, 0.7006, 0.8587], ["O", 0.2234, 0.9124, 0.3141], ["Hf", 0.3552, 0.1597, 0.4199], ["Hf", 0.4496, 0.0055, 0.6411], ["O", 0.9934, 0.6023, 0.8528], ["O", 0.7443, 0.7893, 0.0431], ["O", 0.3007, 0.527, 0.5686], ["O", 0.3887, 0.7783, 0.9563], ["Ga", 0.9579, 0.7514, 0.4593], ["O", 0.1073, 0.222, 0.7119], ["O", 0.5128, 0.349, 0.9142], ["O", 0.6005, 0.4516, 0.7313], ["O", 0.8537, 0.0012, 0.0548], ["Hf", 0.7122, 0.3635, 0.8459], ["Hf", 0.9346, 0.5311, 0.7073], ["O", 0.0158, 0.6616, 0.5838], ["O", 0.8965, 0.0529, 0.6011], ["Hf", 0.5711, 0.7844, 0.9913], ["O", 0.5254, 0.6209, 0.0722], ["O", 0.1159, 0.0789, 0.1289], ["O", 0.6045, 0.7114, 0.5636], ["O", 0.3225, 0.9532, 0.0933], ["Ga", 0.4246, 0.2209, 0.8315], ["Ga", 0.0656, 0.2498, 0.1103], ["O", 0.4615, 0.6233, 0.7065], ["Ga", 0.1926, 0.898, 0.5217], ["O", 0.3315, 0.0861, 0.7578], ["O", 0.5572, 0.8432, 0.1644], ["Hf", 0.8363, 0.6849, 0.9207], ["O", 0.9834, 0.6898, 0.318], ["O", 0.1791, 0.9869, 0.8961], ["O", 0.8369, 0.8488, 0.5226], ["O", 0.3726, 0.7137, 0.2107], ["O", 0.7503, 0.1014, 0.4193], ["O", 0.7101, 0.4088, 0.0116], ["O", 0.0121, 0.1139, 0.3683], ["O", 0.7855, 0.5327, 0.8319], ["Hf", 0.2203, 0.3574, 0.6062], ["Hf", 0.6984, 0.1941, 0.2717], ["Hf", 0.9353, 0.1986, 0.7002], ["Hf", 0.2349, 0.3871, 0.2605], ["O", 0.5448, 0.1253, 0.7556], ["O", 0.3808, 0.3414, 0.3828], ["Ga", 0.6612, 0.1252, 0.5542], ["Hf", 0.5393, 0.4082, 0.3534], ["O", 0.8817, 0.9385, 0.2941], ["Ga", 0.8301, 0.1643, 0.0357], ["O", 0.3624, 0.5542, 0.9053], ["Ga", 0.0326, 0.2749, 0.3939], ["O", 0.834, 0.7198, 0.7258], ["O", 0.0472, 0.8932, 0.4455], ["O", 0.3804, 0.1419, 0.9724], ["Ga", 0.6763, 0.8351, 0.4835], ["Hf", 0.5567, 0.4354, 0.0811], ["O", 0.1153, 0.9396, 0.66], ["Hf", 0.6696, 0.6209, 0.7037], ["O", 0.0978, 0.469, 0.673], ["O", 0.2098, 0.6993, 0.7601], ["O", 0.4676, 0.8003, 0.3957], ["O", 0.2216, 0.2975, 0.0921], ["O", 0.6134, 0.9604, 0.5723], ["O", 0.984, 0.1937, 0.9866], ["O", 0.3345, 0.9861, 0.5104], ["Hf", 0.0458, 0.6715, 0.1591], ["O", 0.4049, 0.8667, 0.745], ["O", 0.9737, 0.8295, 0.8836], ["O", 0.2577, 0.7474, 0.5289], ["Hf", 0.5497, 0.6821, 0.2637], ["Hf", 0.3224, 0.6106, 0.0775], ["Ga", 0.7837, 0.3606, 0.541], ["O", 0.2507, 0.1955, 0.549], ["O", 0.5457, 0.9572, 0.9361], ["O", 0.3569, 0.3413, 0.7351], ["Hf", 0.8973, 0.9025, 0.7132], ["O", 0.1813, 0.5502, 0.191], ["O", 0.4859, 0.5686, 0.4053], ["O", 0.8295, 0.2375, 0.1764], ["O", 0.6931, 0.7821, 0.3289], ["Hf", 0.2983, 0.1302, 0.1348]]}, "run_times": ["r²SCAN and HSE06 on the channel's crystal in our DFT code (8 atoms): 26 s on 16 vCPUs (Intel Xeon).", "melt, quench and vibrations of the glass with PET-MAD, 6 runs (112 atoms): 1,640 to 2,486 s each on 4 vCPUs (AMD EPYC).", "r²SCAN relaxation of the glass in our DFT code, 6 runs (112 atoms): 163 to 326 s each on 16 vCPUs (AMD EPYC, Intel Xeon).", "levels of the glass in our DFT code, once with HSE06 and twice with dielectric-dependent PBE0, 6 runs (112 atoms): 487 to 642 s each on 16 vCPUs (AMD EPYC).", "melt and quench of the insulator on the channel with PET-MAD, 10 runs (216 atoms): 595 to 1,636 s each on 16 vCPUs (AMD EPYC, Intel Xeon).", "r²SCAN relaxation of the stack in our DFT code, 10 runs (216 atoms): 131 to 555 s each on 16 vCPUs (AMD EPYC, Intel Xeon)."]}